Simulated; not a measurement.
{"material": "a (100) superlattice of anatase TiO₂ and GeO₂, with 2 and 2 planes of cations in turn, stress-free", "wanted": "its energy against competing phases", "series": ["a (hkl) superlattice of anatase TiO₂ and GeO₂, with 2 and 2 planes of cations in turn, stress-free: the layers' plane changes", "a (100) superlattice of anatase TiO₂ and GeO₂, stress-free: the number of planes of each changes", "a (100) superlattice of anatase TiO₂ and another oxide, with 2 and 2 planes of cations in turn, stress-free: that oxide changes"], "method": "Plane-wave PAW DFT in VASP 6.6.1 (a patched build, r10), at 0 K and without spin, in a neutral periodic cell, Ti₈Ge₈O₃₂. It has a cutoff of 600 eV, mostly the GW potentials, a correction for Pulay stress, and 4 k-points, moved a quarter of a step off Γ. The learned potential PET-MAD searched for distortions from 34 shaken starts, and PBEsol relaxed its lowest minimum. Each functional relaxed the atoms and the lattice itself, and went on downhill wherever a vibration at Γ was unstable, alone or with a strain, whose stiffness was taken from the learned potential. So only distortions with this cell's period were tried. Each other phase has its own search and relaxations, in a cell and on a k-mesh of its own. HSE06's energies are for the r²SCAN+rVV10 structures, as PBEsol's on a fine k-mesh plus the hybrid's change from it on a coarse one.", "definitions": "A formula unit is that of the undoped host, TiO₂, with its share of any added or missing atoms. Energies have no zero-point or thermal part, and no surfaces. A cell's framework is the bonds of the cations on Ti's sites, up to 1.3 times each one's mean length. The cell counts as its phase while it keeps most of the ideal framework's bonds, gains few others, and keeps roughly its shape, so it may be tilted, distorted, or rebuilt around a dopant. Coordinations are Hoppe's effective ones. Other compounds of these elements, which weren't tried, may lie lower.", "known_errors": ["Against measurements, where the first method is judged by marks that were set beforehand.", "The enthalpy from undoped rutile to anatase, brookite and α-PbO₂-type TiO₂, in r²SCAN+rVV10, PBEsol, the LDA and HSE06: 3 changes are off by 169%, 287%, 240% and 305% of their mean size (mark 50%); the sign is right in 0, 0, 0 and 0 of 3 (mark 100%). That misses.", "No superlattice has a check against measurements.", "No energy of splitting has a check against measurements.", "In four cases, finer k-meshes moved these energies by up to 1.5 meV per formula unit (6% of that difference), and HSE06's by up to 4 meV (1% of that one).", "The learned potential slightly favours polar forms. Of the first 135 cells that were searched again from another seed, two ended lower, by 1 and 4 meV per formula unit. "], "a_formula_unit_could_split_into": {"anatase TiO₂": 0.5, "rutile GeO₂": 0.5}, "its energy over the compounds into which it could split, in meV per formula unit": {"r²SCAN+rVV10": 186.5, "PBEsol": 134.4, "LDA": 162.7, "HSE06": 143.7, "methods_agree_on_the_sign": "yes"}, "each_phase_in_r²SCAN+rVV10": {"anatase": {"space_group": "Pmna", "a_b_c_A": [3.727, 3.764, 9.27], "volume_per_formula_unit_A3": 32.51, "mean_bond_A_and_coordination": {"Ti": [1.931, 6.0], "Ge": [1.902, 6.0]}, "framework's_bonds": {"ideal": 96, "lost": 0, "new": 0}, "largest_shift_from_an_ideal_site_A": 0.05, "HSE06_gap_eV": 4.39}, "anatase TiO₂": {"space_group": "I4_1/amd", "a_b_c_A": [3.775, 3.775, 9.528], "volume_per_formula_unit_A3": 33.94, "mean_bond_A_and_coordination": {"Ti": [1.945, 6.0]}, "framework's_bonds": {"ideal": 48, "lost": 0, "new": 0}, "largest_shift_from_an_ideal_site_A": 0.0, "HSE06_gap_eV": 3.69}, "rutile GeO₂": {"space_group": "P4_2/mnm", "a_b_c_A": [4.404, 4.404, 2.875], "volume_per_formula_unit_A3": 27.87, "mean_bond_A_and_coordination": {"Ge": [1.887, 6.0]}, "framework's_bonds": {"ideal": 48, "lost": 0, "new": 0}, "largest_shift_from_an_ideal_site_A": 0.0, "HSE06_gap_eV": 3.77}}, "run_times": ["a search with the learned potential PET-MAD, 3 runs (24 to 48 atoms): 45 to 141 s each on 16 vCPUs (AMD EPYC).", "PBEsol relaxation in VASP, 2 runs (48 atoms): 335 to 385 s each on 32 vCPUs (AMD EPYC, Intel Xeon).", "PBEsol forces on displaced atoms in VASP, 2 runs (48 atoms): 1,173 to 1,668 s each on 32 vCPUs (AMD EPYC).", "r²SCAN+rVV10 relaxation in VASP (48 atoms): 1,448 s on 32 vCPUs (AMD EPYC).", "PBEsol permittivity and Born charges by perturbation theory in VASP, 2 runs (48 atoms): 1,346 to 2,001 s each on 32 vCPUs (AMD EPYC).", "r²SCAN+rVV10 forces on displaced atoms in VASP, 3 runs (48 atoms): 706 to 2,791 s each on 32 vCPUs (AMD EPYC, Intel Xeon).", "r²SCAN+rVV10 forces on a crystal that slides across the grid in VASP, 5 runs (24 to 48 atoms): 154 to 1,248 s each on 16 vCPUs (Intel Xeon).", "r²SCAN+rVV10 relaxation under constant forces in VASP (48 atoms): 1,061 s on 32 vCPUs (Intel Xeon).", "r²SCAN+rVV10 levels on a fine mesh in VASP (48 atoms): 982 s on 32 vCPUs (AMD EPYC).", "PBEsol relaxation under constant forces in VASP (48 atoms): 273 s on 32 vCPUs (AMD EPYC).", "PBEsol levels on a fine mesh in VASP, 2 runs (48 atoms): 912 to 1,061 s each on 32 vCPUs (AMD EPYC).", "LDA relaxation in VASP (48 atoms): 500 s on 32 vCPUs (AMD EPYC).", "LDA forces on displaced atoms in VASP (48 atoms): 598 s on 32 vCPUs (Intel Xeon).", "LDA permittivity and Born charges by perturbation theory in VASP (48 atoms): 5,197 s on 32 vCPUs (AMD EPYC).", "LDA relaxation under constant forces in VASP (48 atoms): 260 s on 32 vCPUs (AMD EPYC).", "LDA levels on a fine mesh in VASP (48 atoms): 686 s on 32 vCPUs (Intel Xeon).", "HSE06 single point in VASP, 3 runs (24 to 48 atoms): 485 to 1,419 s each on 32 vCPUs (AMD EPYC, Intel Xeon).", "dielectric-dependent hybrid single point in VASP (48 atoms): 2,043 s on 32 vCPUs (AMD EPYC).", "PBEsol relaxation in VASP, 4 runs (24 atoms): 164 to 215 s each on 16 vCPUs (AMD EPYC, Intel Xeon).", "PBEsol forces on displaced atoms in VASP, 2 runs (24 atoms): 558 to 584 s each on 16 vCPUs (AMD EPYC).", "r²SCAN+rVV10 relaxation in VASP, 4 runs (24 atoms): 640 to 1,412 s each on 16 vCPUs (AMD EPYC, Intel Xeon).", "PBEsol permittivity and Born charges by perturbation theory in VASP, 2 runs (24 atoms): 895 to 937 s each on 16 vCPUs (AMD EPYC).", "r²SCAN+rVV10 forces on displaced atoms in VASP, 3 runs (24 atoms): 676 to 924 s each on 16 vCPUs (AMD EPYC).", "LDA relaxation in VASP, 2 runs (24 atoms): 190 to 311 s each on 16 vCPUs (AMD EPYC, Intel Xeon).", "LDA forces on displaced atoms in VASP, 2 runs (24 atoms): 302 to 407 s each on 16 vCPUs (AMD EPYC).", "PBEsol levels on a fine mesh in VASP, 2 runs (24 atoms): 126 to 258 s each on 16 vCPUs (AMD EPYC, Intel Xeon)."]}